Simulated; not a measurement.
{"formula": "PbIn2ThTe4", "space_group": "P2/m", "property": "orbital make-up of the electronic states", "method": {"name": "r²SCAN+rVV10, with Löwdin's projections of the states", "program": "our DFT code", "known_error": "In our tests on 61 crystals, our DFT code and VASP agreed within 0.05 eV on a centre and 1 point on a share nine times in ten, but another choice of orbitals often changes a share by 10 to 60% of itself, and typically moves a centre by 0.1 eV, or by 0.3 for an early metal's d and 0.7 for a metal's p."}, "notes": ["Our DFT code projects the states on free atoms' orbitals, made orthogonal by Löwdin's method, and our own script averages over energy, so counts and shares are approximate.", "A shell's centre is the mean energy of the middle 80% of its filled states, over all its element's atoms, and its marks are the means around their 10% and 90% points. Its count includes its share of the bonds, so a formally empty shell has one too.", "The shares of the highest filled and the lowest empty state are means over any states that are degenerate with them. Those within 0.3 eV can differ, since a flatter band nearby can outweigh that state.", "In reality the 5f states of Th are much changed by spin–orbit coupling and by correlation, which are left out, so their figures are only a rough guide.", "The rest of the states lies in shells that aren't named, such as most elements' outer s, or in no orbital, as between the atoms. Most metals' empty p shells aren't projected on, so their neighbours' counts and shares take in part of that weight.", "The d shell of Th is wide enough to take in part of the neighbours' states, so its weight in the filled states can be too high.", "The f shell of Th is empty in the free atom, so its count is mixed in from other states, and its weight in the filled states depends much on the projection.", "r²SCAN puts the empty f levels of Th too low, so their share of the lowest empty states can be too high.", "The remaining notes are on the crystal's structure and ground state.", "The ground state's two gaps alone don't show whether spin–orbit coupling has inverted the bands.", "Without spin–orbit coupling, the gap in r²SCAN+rVV10 of a compound of Pb, Bi or Po can be far wider than the real one, as it is in PbTe and Bi₂Te₃.", "With spin–orbit coupling a gap in r²SCAN+rVV10 is usually too narrow, unless the bands are inverted, so it needn't be nearer the real one than the gap without."], "values": {"filled_shells": {"Pb 6s": {"electrons_per_atom": 2.0, "centre_eV": -8.14, "lower_mark_eV": -10.6, "upper_mark_eV": -2.6}, "Pb 6p": {"electrons_per_atom": 1.8, "centre_eV": null, "lower_mark_eV": null, "upper_mark_eV": -1.6}, "In 5s": {"electrons_per_atom": 1.9, "centre_eV": -3.86, "lower_mark_eV": -5.8, "upper_mark_eV": -0.8}, "In 5p": {"electrons_per_atom": 1.1, "centre_eV": null, "lower_mark_eV": null, "upper_mark_eV": -2.0}, "Th 6d": {"electrons_per_atom": 2.4, "centre_eV": null, "lower_mark_eV": null, "upper_mark_eV": -1.1}, "Th 5f": {"electrons_per_atom": 0.6, "centre_eV": -2.08, "lower_mark_eV": -4.9, "upper_mark_eV": -0.8}, "Te 5s": {"electrons_per_atom": 1.7, "centre_eV": -11.4, "lower_mark_eV": -11.9, "upper_mark_eV": -9.1}, "Te 5p": {"electrons_per_atom": 4.4, "centre_eV": -2.9, "lower_mark_eV": -4.9, "upper_mark_eV": -1.4}}, "shares_within_0.3_eV_of_the_valence_band_top_percent": {"Te 5p": 41, "In 5s": 32, "Th 5f": 7, "Th 6d": 6, "Pb 6p": 5, "Te 5s": 4, "In 5p": 2, "Pb 6s": 1, "the rest": 2}, "shares_within_0.3_eV_of_the_conduction_band_bottom_percent": {"Th 6d": 58, "Th 5f": 16, "Te 5p": 8, "In 5p": 6, "Pb 6p": 2, "Te 5s": 2, "In 5s": 1, "the rest": 8}, "shares_of_the_highest_filled_state_percent": {"Te 5p": 50, "In 5s": 35, "Th 5f": 6, "Pb 6s": 3, "In 5p": 2, "the rest": 3}, "shares_of_the_lowest_empty_state_percent": {"Th 6d": 74, "Te 5p": 9, "Te 5s": 3, "In 5s": 1, "the rest": 14}}, "structure": {"cell": {"a": 7.878, "b": 4.546, "c": 8.297, "beta": 108.07}, "sites": [["Pb", "1a", 0, 0, 0], ["In", "1f", 0, 0.5, 0.5], ["In", "1g", 0.5, 0, 0.5], ["Th", "1e", 0.5, 0.5, 0], ["Te", "2m", 0.2674, 0, 0.7694], ["Te", "2n", 0.2582, 0.5, 0.234]], "relaxed_in": "r²SCAN+rVV10", "starting_structure": "a calculated one from the Alexandria database"}, "ground_state": {"method": "r²SCAN+rVV10", "program": "our DFT code", "energy_above_hull_meV_per_atom": 50, "magnetic_order": "none"}, "notes_on_the_results": {"notes": ["Part of Pb 6p lies far down, among the s bands, which pull its lower mark down to −10.2 eV, and can pull its centre too, which comes out at −3.85 eV, so neither is given as a value.", "Part of In 5p lies far down, among the s bands, which pull its lower mark down to −11.5 eV, and can pull its centre too, which comes out at −4.50 eV, so neither is given as a value.", "Part of Th 6d lies far down, among the s bands, which pull its lower mark down to −10.1 eV, and can pull its centre too, which comes out at −3.57 eV, so neither is given as a value.", "Energies are from the valence-band top, and states are counted down to −12 eV, or −17 for Pb 6s, Pb 6p, In 5s, In 5p, Th 6d, Te 5s and Te 5p. A shell may have gaps between its marks, so its centre is a mean and needn't be a level. Weight in a distant band can pull a mark far out, and the centre too.", "These states are calculated without spin–orbit coupling, which would split In 5p, Pb 6p, Te 5p, Th 5f and Th 6d, and could mix or swap the make-up of the band edges."]}, "run_times": {"this_property": ["Our DFT code, r²SCAN+rVV10 single point with density of states (8 atoms, 112 k-points, 672-point k-mesh for the density of states): 79 s on 16 vCPUs (Intel Xeon)."]}}